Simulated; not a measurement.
{"material": "amorphous Fe₆₄B₂₅Ge₁₁", "nominal_atomic_percent": {"B": 25.0, "Fe": 64.0, "Ge": 11.0}, "how_its_cells_were_made": "The learned potential PET-OMat-S 1.0 cooled 4 melts of about 100 atoms (starting temperature 2500 to 2700 K) at 68 to 76 K/ps, with its pressure corrected to DFT's, to 45% of their starting temperature, and then to 300 K in a few ps. VASP, in r²SCAN at one k-point, with collinear spin from a ferromagnetic start, then relaxed each glass's atoms and volume at 0 K. So fast a quench leaves more disorder than a real glass has, and the composition may really crystallise or unmix.", "cell": "Number 3 of 4. One cell's values scatter about the glass's.", "atoms_in_the_cell": {"B": 24, "Fe": 62, "Ge": 11}, "structure": {"method": "A learned potential's quench, relaxed in r²SCAN by VASP.", "cubic_cell_side_angstrom": 10.101, "positions_angstrom": {"B": [[8.58, 9.3, 10.01], [6.65, 9.8, 5.85], [0.32, 8.18, 6.45], [5.36, 9.0, 9.95], [9.17, 5.5, 8.07], [9.98, 1.44, 7.94], [1.11, 7.52, 9.38], [3.27, 3.83, 6.34], [6.21, 3.03, 7.79], [3.72, 4.6, 4.84], [4.18, 7.71, 7.86], [6.27, 1.45, 8.49], [9.08, 8.79, 3.79], [1.37, 1.4, 0.65], [5.66, 8.59, 2.78], [2.81, 9.1, 1.68], [9.51, 7.0, 8.72], [0.37, 0.77, 1.96], [9.99, 7.73, 2.51], [6.72, 9.9, 2.36], [8.98, 1.61, 2.26], [8.9, 4.13, 9.04], [7.16, 8.46, 6.79], [2.81, 0.41, 0.51]], "Fe": [[0.63, 2.91, 9.43], [5.37, 4.21, 6.22], [6.78, 8.08, 4.59], [1.73, 2.32, 6.62], [3.18, 5.96, 3.17], [7.79, 5.76, 9.9], [10.04, 7.16, 4.59], [4.45, 0.85, 9.36], [4.54, 4.82, 1.17], [9.86, 5.36, 2.52], [7.99, 0.13, 7.88], [8.57, 3.22, 3.49], [1.27, 8.95, 3.25], [2.75, 3.59, 3.18], [7.59, 7.96, 8.83], [8.12, 2.41, 8.43], [1.77, 7.23, 1.39], [0.34, 5.4, 9.78], [10.03, 9.01, 8.43], [6.89, 0.44, 0.1], [7.58, 4.57, 7.18], [4.79, 6.44, 4.92], [4.34, 7.61, 1.29], [0.94, 9.33, 0.63], [2.26, 8.36, 7.45], [7.81, 0.55, 4.08], [4.06, 2.72, 7.88], [9.44, 1.07, 0.02], [5.34, 0.26, 4.08], [4.74, 10.08, 1.5], [6.86, 8.24, 1.07], [3.22, 8.74, 9.59], [3.09, 2.63, 0.39], [5.29, 4.26, 3.55], [3.73, 8.44, 3.47], [0.91, 6.39, 7.31], [4.0, 2.4, 4.98], [3.64, 5.91, 7.0], [5.75, 6.53, 2.76], [2.41, 0.96, 2.46], [5.62, 9.3, 7.94], [6.06, 6.69, 7.02], [0.07, 0.81, 4.04], [5.69, 1.31, 6.52], [1.74, 4.94, 5.44], [8.11, 7.08, 2.74], [7.12, 5.43, 4.71], [0.56, 2.89, 1.93], [9.38, 7.51, 0.58], [8.59, 7.0, 6.73], [5.35, 7.05, 9.34], [10.05, 3.75, 7.3], [0.74, 0.16, 6.44], [2.93, 6.35, 9.38], [1.76, 0.79, 8.78], [4.49, 8.67, 5.92], [8.47, 3.2, 0.73], [8.96, 1.89, 6.01], [6.9, 1.87, 2.18], [8.83, 9.23, 5.74], [8.78, 9.62, 1.97], [5.92, 2.82, 0.11]], "Ge": [[9.36, 4.96, 5.33], [0.74, 3.05, 4.42], [2.63, 0.35, 4.72], [2.32, 7.35, 5.19], [3.43, 0.43, 7.14], [2.15, 4.32, 8.2], [5.39, 4.81, 8.76], [6.66, 2.66, 4.8], [7.22, 4.76, 2.05], [2.04, 4.77, 1.23], [4.54, 2.28, 2.34]]}}, "density": {"method": "The volume that VASP's r²SCAN gave after the learned potential's quench.", "known_error": "Against 31 measured amorphous metals it was 3% high on average, and its root-mean-square error in a change was 9%.", "g_per_cm3": 7.28}}